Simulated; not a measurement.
{"formula": "CeMoO4Cl", "space_group": "Pc", "property": "the band gap in the modified Becke–Johnson potential, a semilocal stand-in for a hybrid", "method": {"name": "the mBJ potential, starting from the crystal as relaxed in r²SCAN+U (U = 1 eV on Ce and 2.7 eV on Mo)", "program": "VASP 6.6.1", "in_general": "Tran and Blaha's potential (2009) is made for gaps. It is self-consistent on the ground state's structure and magnetic order, without spin–orbit coupling. In our tests against measured gaps, it erred by 0.2 eV without bias for 29 common s–p semiconductors, where r²SCAN was 0.55 too low. mBJ averaged 0.7 too low for wide-gap insulators, 0.4 for empty d shells and 1.3 for copper(I). Open d shells can be far off. VASP gives the potential and its levels, and our own scripts find the band edges."}, "structure": {"cell": {"a": 9.585, "b": 5.846, "c": 7.906, "beta": 90.02}, "sites": [["Ce", "2a", 0, 0.053, 0], ["Ce", "2a", 0.419, 0.4463, 0.2489], ["Mo", "2a", 0.5666, 0.0019, 0.0325], ["Mo", "2a", 0.8526, 0.494, 0.7816], ["O", "2a", 0.4745, 0.2686, 0.5256], ["O", "2a", 0.4811, 0.2619, 0.9672], ["O", "2a", 0.5534, 0.0662, 0.2518], ["O", "2a", 0.6733, 0.5079, 0.2438], ["O", "2a", 0.7459, 0.016, 0.4973], ["O", "2a", 0.8649, 0.4318, 0.0013], ["O", "2a", 0.9391, 0.2311, 0.2757], ["O", "2a", 0.9441, 0.2388, 0.7177], ["Cl", "2a", 0.1876, 0.4852, 0.9961], ["Cl", "2a", 0.2316, 0.0113, 0.2487]], "relaxed_in": "r²SCAN+U (U = 1 eV on Ce and 2.7 eV on Mo)", "starting_structure": "a measured one from the Crystallography Open Database"}, "values": {"band_gap_in_mBJ_in_eV": null, "excess_of_the_least_direct_gap_over_the_band_gap_in_mBJ_in_eV": null}, "notes_on_the_results": {"notes": ["Band gap in mBJ, by VASP, on the structure and in the magnetic order that r²SCAN+U gave: not settled, since the electrons did not reach self-consistency. VASP's last run ended with a residual of 0.0612 in the density, where under 0.02 is needed."]}, "run_times": {"this_calculation": ["VASP, mBJ ground state and band-edge search, including its r²SCAN+U start, with its SCF unconverged, 2 runs (28 atoms, 24 k-points, spin-polarised): 59 to 70 min each on 16 vCPUs (AMD EPYC)."]}}